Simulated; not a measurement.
{"formula": "C14H11NO2", "space_group": "P-1", "property": "electric field gradients and quadrupole couplings", "method": {"name": "r²SCAN+rVV10", "program": "dft", "known_error": "In our tests on 74 crystals, 83 quadrupole couplings of various elements lay typically 10% from the measured ones, and within 25% four times in five, though small ones can be far off."}, "notes": ["The gradients are for atoms at rest. Vzz is the tensor's principal value of largest size. A coupling is the size of eQVzz/h, for the isotope's tabulated quadrupole moment Q (Stone, IAEA, INDC(NDS)-0833, 2021). A site's number counts its element's sites in the structure's order.", "Our tests had no ²H, and no ¹⁴N in a molecule. Where water or a CH₃, NH₃ or NH₄ group turns, a measured coupling is an average, and can be far smaller.", "The remaining notes are on the crystal's structure and ground state.", "In a crystal of molecules, the gap in r²SCAN+rVV10 was typically 35 to 45% narrower than by G₀W₀ in our tests."], "values": {"sites": {"C1": {"Vzz_1e21_V_per_m2": 3.08, "asymmetry": 0.22}, "C2": {"Vzz_1e21_V_per_m2": 3.42, "asymmetry": 0.13}, "C3": {"Vzz_1e21_V_per_m2": 2.25, "asymmetry": 0.44}, "C4": {"Vzz_1e21_V_per_m2": 0.79, "asymmetry": 0.5}, "C5": {"Vzz_1e21_V_per_m2": 2.87, "asymmetry": 0.1}, "C6": {"Vzz_1e21_V_per_m2": 3.26, "asymmetry": 0.04}, "C7": {"Vzz_1e21_V_per_m2": 3.15, "asymmetry": 0.49}, "C8": {"Vzz_1e21_V_per_m2": 4.76, "asymmetry": 0.12}, "C9": {"Vzz_1e21_V_per_m2": 3.35, "asymmetry": 0.1}, "C10": {"Vzz_1e21_V_per_m2": 3.57, "asymmetry": 0.06}, "C11": {"Vzz_1e21_V_per_m2": 2.24, "asymmetry": 0.56}, "C12": {"Vzz_1e21_V_per_m2": 5.05, "asymmetry": 0.11}, "C13": {"Vzz_1e21_V_per_m2": 4.0, "asymmetry": 0.05}, "C14": {"Vzz_1e21_V_per_m2": 3.44, "asymmetry": 0.11}, "H1": {"Vzz_1e21_V_per_m2": 2.85, "asymmetry": 0.07, "isotope": "2H", "quadrupole_coupling_size_MHz": 0.197, "highest_NQR_line_MHz": 0.151}, "H2": {"Vzz_1e21_V_per_m2": 2.86, "asymmetry": 0.04, "isotope": "2H", "quadrupole_coupling_size_MHz": 0.198, "highest_NQR_line_MHz": 0.15}, "H3": {"Vzz_1e21_V_per_m2": 2.84, "asymmetry": 0.03, "isotope": "2H", "quadrupole_coupling_size_MHz": 0.196, "highest_NQR_line_MHz": 0.149}, "H4": {"Vzz_1e21_V_per_m2": 2.84, "asymmetry": 0.04, "isotope": "2H", "quadrupole_coupling_size_MHz": 0.196, "highest_NQR_line_MHz": 0.149}, "H5": {"Vzz_1e21_V_per_m2": 2.71, "asymmetry": 0.03, "isotope": "2H", "quadrupole_coupling_size_MHz": 0.187, "highest_NQR_line_MHz": 0.142}, "H6": {"Vzz_1e21_V_per_m2": 2.89, "asymmetry": 0.07, "isotope": "2H", "quadrupole_coupling_size_MHz": 0.2, "highest_NQR_line_MHz": 0.153}, "H7": {"Vzz_1e21_V_per_m2": 2.83, "asymmetry": 0.05, "isotope": "2H", "quadrupole_coupling_size_MHz": 0.195, "highest_NQR_line_MHz": 0.149}, "H8": {"Vzz_1e21_V_per_m2": 2.81, "asymmetry": 0.05, "isotope": "2H", "quadrupole_coupling_size_MHz": 0.194, "highest_NQR_line_MHz": 0.148}, "H9": {"Vzz_1e21_V_per_m2": 2.76, "asymmetry": 0.04, "isotope": "2H", "quadrupole_coupling_size_MHz": 0.19, "highest_NQR_line_MHz": 0.145}, "H10": {"Vzz_1e21_V_per_m2": 2.91, "asymmetry": 0.07, "isotope": "2H", "quadrupole_coupling_size_MHz": 0.201, "highest_NQR_line_MHz": 0.154}, "H11": {"Vzz_1e21_V_per_m2": 2.74, "asymmetry": 0.04, "isotope": "2H", "quadrupole_coupling_size_MHz": 0.189, "highest_NQR_line_MHz": 0.144}, "O1": {"Vzz_1e21_V_per_m2": -17.6, "asymmetry": 0.29, "isotope": "17O", "quadrupole_coupling_size_MHz": 10.9, "highest_NQR_line_MHz": 3.22}, "O2": {"Vzz_1e21_V_per_m2": -18.1, "asymmetry": 0.32, "isotope": "17O", "quadrupole_coupling_size_MHz": 11.2, "highest_NQR_line_MHz": 3.29}, "N": {"Vzz_1e21_V_per_m2": -9.55, "asymmetry": 0.3, "Vzz_axis": "at 58° to its shortest bond (to C)", "isotope": "14N", "quadrupole_coupling_size_MHz": 4.72, "highest_NQR_line_MHz": 3.9}}}, "structure": {"cell": {"a": 7.689, "b": 7.686, "c": 9.017, "alpha": 90.54, "beta": 101.63, "gamma": 96.14}, "sites": [["C", "2i", 0.0311, 0.3896, 0.3229], ["C", "2i", 0.022, 0.2047, 0.5375], ["C", "2i", 0.0661, 0.7224, 0.5945], ["C", "2i", 0.1446, 0.2399, 0.97], ["C", "2i", 0.215, 0.4246, 0.3696], ["C", "2i", 0.2056, 0.2384, 0.5831], ["C", "2i", 0.2189, 0.071, 0.0122], ["C", "2i", 0.259, 0.7698, 0.6476], ["C", "2i", 0.268, 0.027, 0.1643], ["C", "2i", 0.302, 0.3473, 0.4984], ["C", "2i", 0.3196, 0.8205, 0.9369], ["C", "2i", 0.3448, 0.7142, 0.8067], ["C", "2i", 0.3465, 0.8748, 0.201], ["C", "2i", 0.375, 0.7684, 0.0848], ["H", "2i", 0.0372, 0.55, 0.7774], ["H", "2i", 0.0556, 0.8814, 0.3996], ["H", "2i", 0.0663, 0.2306, 0.8548], ["H", "2i", 0.0619, 0.2757, 0.048], ["H", "2i", 0.2546, 0.3448, 0.9763], ["H", "2i", 0.2909, 0.5086, 0.3039], ["H", "2i", 0.2466, 0.1136, 0.2529], ["H", "2i", 0.2733, 0.1772, 0.6829], ["H", "2i", 0.3854, 0.8433, 0.3192], ["H", "2i", 0.446, 0.3698, 0.5319], ["H", "2i", 0.4386, 0.6492, 0.1053], ["O", "2i", 0.357, 0.8471, 0.5732], ["O", "2i", 0.4325, 0.5903, 0.8187], ["N", "2i", 0.2418, 0.9667, 0.9]], "relaxed_in": "r²SCAN+rVV10", "starting_structure": "a measured one from the Crystallography Open Database"}, "ground_state": {"method": "r²SCAN+rVV10", "program": "dft", "energy_above_hull_meV_per_atom": 227, "magnetic_order": "none"}, "notes_on_the_results": {"notes": ["By Löwdin's projections, N's p orbital along the axis of Vzz holds 1.61 electrons, and the two across it 1.14 each on average. These counts move charge from anions to cations, so they compare only between sites with like neighbours, and to about 0.03 electron. In our tests such counts followed large changes of a gradient, but not always those of about 10%.", "The remaining notes are on the crystal's structure and ground state.", "Its volume ends 9% smaller than in the measured structure from which it began. The calculation leaves out thermal and zero-point expansion."]}, "run_times": {"this_property": ["r²SCAN+rVV10 single point with electric field gradients (56 atoms, 75 k-points): 12 s on 16 vCPUs (AMD EPYC).", "r²SCAN+rVV10 single point (56 atoms, 75 k-points): 32 s on 16 vCPUs (Intel Xeon).", "Together these used 12 vCPU-minutes."]}}